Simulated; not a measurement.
{"formula": "Ag2TeO5", "space_group": "Cc", "property": "Bader charges", "method": {"name": "r²SCAN, with Bader's analysis of the density", "program": "our DFT code", "known_error": "In our tests on over 100 crystals, our DFT code's and VASP's mean charges of an element differed by 0.01 e in the median, and by about 0.3 e at most, in perchlorates, where our DFT code's match a calculation with all the electrons."}, "notes": ["Sites are numbered by element in the order of the structure's list, and are given only where an element's atoms differ by 0.05 e or more.", "A Bader charge is not an oxidation state: in a salt it's usually smaller, and in an alloy it also counts how the atoms share the space.", "Our own script averages the atoms' charges, and gives any maximum of the density on a bond between two like atoms of a non-metal or metalloid to those atoms.", "The values leave out spin–orbit coupling."], "structure": {"cell": {"a": 11.803, "b": 5.994, "c": 7.275, "beta": 122.44}, "sites": [["Ag", "4a", 0, 0.0515, 0], ["Ag", "4a", 0.18, 0.4307, 0.4738], ["Te", "4a", 0.3613, 0.003, 0.3505], ["O", "4a", 0.0461, 0.3801, 0.0425], ["O", "4a", 0.1825, 0.0998, 0.6638], ["O", "4a", 0.3148, 0.3118, 0.3666], ["O", "4a", 0.3647, 0.1193, 0.0995], ["O", "4a", 0.4353, 0.2642, 0.8248]], "relaxed_in": "r²SCAN", "starting_structure": "a calculated one from the Alexandria database"}, "values": {"mean_charges_e": {"Ag": 1.02, "Te": 3.4, "O": -1.09}, "charges_of_unlike_sites_e": {"Ag1": 1.17, "Ag2": 0.87, "O1": -1.01, "O2": -1.09, "O3": -1.02, "O4": -1.23, "O5": -1.09}, "mean_basin_volumes_Å3": {"Ag": 17.6, "Te": 8.7, "O": 12.9}}, "ground_state": {"method": "r²SCAN", "program": "our DFT code", "energy_above_hull_meV_per_atom": 41, "magnetic_order": "none"}, "notes_on_the_results": {"notes": ["The remaining notes are on the crystal's structure and ground state.", "At its size, the gap in r²SCAN is typically 20 to 40% too narrow, by our tests, and can be under half the real one."]}, "run_times": {"this_property": ["Our DFT code, r²SCAN single point with Bader charges (16 atoms, 192 k-points): 22 s on 16 vCPUs (AMD EPYC)."]}}